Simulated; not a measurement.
{"formula": "AgCrTe2", "space_group": "R3m", "property": "effective masses", "method": {"name": "r²SCAN+rVV10 without spin–orbit coupling or phonons, as the bare bands' conductivity masses, averaged over each edge's carriers at 300 K", "program": "The DFT code and BoltzTraP2 26.3.1", "known_error": "We have no test on magnets, whose masses depend strongly on the functional."}, "notes": ["A carrier's mass is the harmonic mean over directions.", "The distance to the next band is the least at one k-point, among the states within 0.1 eV of the edge.", "Spin–orbit coupling splits a degenerate valence top, and can make the holes' density-of-states mass lighter.", "The moments are held in their order, which a real crystal may have lost at 300 K. Another order, even of nearly the same energy, can halve or double a heavy mass.", "The remaining notes are on the crystal's structure and ground state.", "r²SCAN+rVV10 can choose the wrong magnetic order, or give one to a crystal that really has none."], "caution": "Some of these results are doubtful; see the notes after them.", "structure": {"cell": {"a": 4.056, "c": 21.766}, "sites": [["Ag", "3a", 0, 0, 0], ["Cr", "3a", 0, 0, 0.1455], ["Te", "3a", 0, 0, 0.4092], ["Te", "3a", 0, 0, 0.877]], "relaxed_in": "r²SCAN+rVV10", "starting_structure": "a calculated one from the Materials Project"}, "values": {"electron_mass_mₑ": 1.2, "electron_masses_by_direction_mₑ": {"in the ab plane": 0.89, "along c": 3.9}, "electron_density_of_states_mass_mₑ": 4.4, "effective_density_of_conduction_states_at_300_K_per_cm3": 2.3e+20, "distance_to_the_next_conduction_band_of_its_spin_eV": 0.44, "hole_mass_mₑ": 0.52, "hole_masses_by_direction_mₑ": {"in the ab plane": 0.43, "along c": 0.92}, "hole_density_of_states_mass_mₑ": 0.83, "effective_density_of_valence_states_at_300_K_per_cm3": 1.9e+19, "distance_to_the_next_valence_band_of_its_spin_eV": 0.0}, "ground_state": {"method": "r²SCAN+rVV10", "program": "dft", "energy_above_hull_meV_per_atom": 39, "magnetic_order": "antiferromagnetic"}, "notes_on_the_results": {"notes": ["Spin–orbit coupling, which is left out, takes much of r²SCAN+rVV10's gap, so the real masses may be far from these, and even several times lighter.", "Two bands of one spin meet at the valence top.", "The gap of these bands, 0.20 eV, is well under HSE06's, 0.47, but HSE06 can overstate the gaps of such compounds, so either may be the nearer.", "The real crystal may be a metal, without these band edges.", "The magnetic cell is twice as large as the crystal's primitive cell. That folds the bands, so the next band can be the same one, brought from another wavevector.", "The remaining notes are on the crystal's structure and ground state.", "Calculated moments can open a gap as narrow as this crystal's in one that is really a metal, as r²SCAN's do in TaSe₂, though a real gap may also be wider."]}, "run_times": {"this_property": ["r²SCAN+rVV10 single point with band energies, 7 runs (8 atoms, 1,024 k-points, spin-polarised): from 29 s (bands at 1 k-point) to 2.2 min (bands at 320 k-points) on 16 vCPUs, summing to 8.9 min.", "BoltzTraP2, band interpolation and Boltzmann transport (8 atoms, 12 bands, 726 irreducible k-points): 19 s on 4 vCPUs (AMD EPYC).", "Together these used 2.4 vCPU-hours."]}}